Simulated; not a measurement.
{"formula": "Rb2NaMoF6", "space_group": "Fm-3m", "property": "dielectric response", "method": {"name": "r²SCAN+U (U = 2.7 eV on Mo) finite displacements for the vibrations and the Born charges, by forces and Berry phases, and HSE06 perturbation theory for the electronic permittivity, at 0 K, in its magnetic order", "program": "dft", "known_error": "In our tests of this method on magnetic insulators in which HSE06 gave a value, most of them with a U, the electronic permittivity was typically 5% from the measured one (12 crystals, whose mean errors reached 10%), and the static one typically 7% (15, many measured at room temperature, whose mean errors reached 21%), but no tested crystal had a moment on a 4d or 5d metal."}, "notes": ["Perturbation theory here doesn't take r²SCAN with spin, so the electronic permittivity is HSE06's, on the same structure.", "The indices and the reflectance, at normal incidence, hold well below the gap and above the vibrations, and the polarisability is by Clausius and Mossotti's relation.", "Tensors have x along a and y in the plane of a and b, and a Born tensor is that of the atom at its site's listed position, with a row for each direction of the field.", "The listed frequencies are harmonic, at Γ and transverse, with each degenerate set given once. Stability away from Γ wasn't calculated.", "The remaining notes are on the crystal's structure and ground state.", "The gap in r²SCAN+U may be too narrow, but a U on Mo or W can also open a gap in a crystal that is really a metal.", "r²SCAN+U can choose the wrong magnetic order, or give one to a crystal that really has none."], "caution": "The crystal's structure or ground state is in some doubt; see the notes after the results.", "values": {"static_permittivity": 6.32, "electronic_permittivity": 2.15, "ionic_permittivity": 4.16, "refractive_index": 1.47, "principal_refractive_indices": [1.468, 1.468, 1.468], "birefringence": 0.0, "reflectance_below_the_gap": 0.036, "electronic_polarisability_Å3_per_formula_unit": 10.6, "static_permittivity_tensor": [[6.32, 0, 0], [0, 6.32, 0], [0, 0, 6.32]], "electronic_permittivity_tensor": [[2.15, 0, 0], [0, 2.15, 0], [0, 0, 2.15]], "born_charges_e": [{"site": "Rb", "mean": 1.23}, {"site": "Na", "mean": 1.19}, {"site": "Mo", "mean": 2.9}, {"site": "F", "mean": -1.09, "tensor": [[-1.66, 0, 0], [0, -0.81, 0], [0, 0, -0.81]]}], "infrared_active_frequencies_cm-1": [91, 211, 249, 473], "permittivity_that_each_adds": [2.65, 0.95, 0.02, 0.55], "other_optical_frequencies_cm-1": [53, 81, 170, 189, 448, 536], "highest_polar_longitudinal_frequency_cm-1": 537}, "structure": {"cell": {"a": 8.618}, "sites": [["Rb", "8c", 0.25, 0.25, 0.25], ["Na", "4a", 0, 0, 0], ["Mo", "4b", 0.5, 0.5, 0.5], ["F", "24e", 0.2607, 0, 0]], "relaxed_in": "r²SCAN+U (U = 2.7 eV on Mo)", "starting_structure": "a measured one from the Crystallography Open Database"}, "ground_state": {"method": "r²SCAN+U", "program": "dft", "energy_above_hull_meV_per_atom": 0, "magnetic_order": "ferromagnetic", "kind_of_order_is_decided_in_this_method": false}, "notes_on_the_results": {"notes": ["Of the 4.16 that the ions add to the mean permittivity, 2.65 comes from the vibration at 91 cm⁻¹ (kinetic energy 58% Rb, 23% F and 17% Mo), 0.95 from that at 211 cm⁻¹ (60% F and 31% Na) and 0.55 from that at 473 cm⁻¹ (73% F and 27% Mo). The polar vibrations' mean frequency, weighted by what each adds and taken over inverse squares, is 110 cm⁻¹.", "The lowest optical vibration's kinetic energy is 100% F, and the highest one's 100% F.", "The structure's symmetry forbids piezoelectricity.", "For comparison, the crystal was relaxed again and calculated wholly in PBEsol, with a U of 4.38 eV on Mo. Its volume there is 0.5% larger. Its gap on the k-mesh is then 4.09 eV. That gives a mean electronic permittivity of 2.27 and a static one of 7.82, with the lowest vibration at 19 cm⁻¹. That relaxation, and any run in PBEsol with phonons or Berry phases, count in this record's times, but not in its values.", "The remaining notes are on the crystal's structure and ground state.", "The magnetic order is undecided, since the lowest states are too close to rank with confidence.", "The gap depends on the order: in r²SCAN+U and on the same k-points, another state, with opposed spins and no net moment, has a gap that is 0.12 eV wider."]}, "run_times": {"this_property": ["r²SCAN+U finite-difference Γ-point phonons with their ground state (10 atoms, 4×4×4 k-mesh, spin-polarised): 29 s on 16 vCPUs (AMD EPYC).", "r²SCAN+U single point with Berry-phase polarisation, 7 runs (10 atoms, 4×4×4 k-mesh, spin-polarised): 8 to 16 s each on 4 vCPUs (AMD EPYC), summing to 79 s.", "HSE06 single point (10 atoms, 16 k-points, spin-polarised): 11 s on 16 vCPUs (AMD EPYC).", "HSE06 DFPT permittivity and Born charges with their ground state (10 atoms, 16 k-points, further k-points of its own for the field's response, spin-polarised): 70 s on 16 vCPUs (AMD EPYC).", "PBEsol+U single point, 2 runs (10 atoms, spin-polarised): 6 s (4×4×4 k-mesh) and 8 s (6×6×6 k-mesh) on 4 vCPUs (AMD EPYC).", "PBEsol+U relaxation (10 atoms, 4×4×4 k-mesh, spin-polarised, 5 steps): 8 s on 4 vCPUs (AMD EPYC).", "PBEsol+U single point with band energies, 3 runs (10 atoms, 6×6×6 k-mesh, spin-polarised): from 9 s (bands at 12 k-points) to 11 s (bands at 15 k-points) on 4 vCPUs (AMD EPYC), summing to 31 s.", "PBEsol+U DFPT Γ-point phonons, permittivity and Born charges with their ground state (10 atoms, 4×4×4 k-mesh, further k-points of its own for the field's response, spin-polarised): 59 s on 4 vCPUs (AMD EPYC).", "Together these used 42 vCPU-minutes."]}}